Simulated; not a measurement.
{"formula": "Li3CeCl7", "space_group": "Cm", "property": "refractive index and optical absorption", "method": {"name": "r²SCAN+rVV10 by independent particles, moved to HSE06's gap, without excitons, local fields, phonons or spin–orbit coupling", "program": "dft", "known_error": "In our tests on 54 crystals with direct gaps over 1.2 eV, it missed the refractive index measured below the gap by 3% on average, while Abbe numbers were about a quarter too high, and absorption near the edge was often only half the measured."}, "notes": ["r²SCAN+rVV10 misplaces the f levels of Ce, so the transitions from or to them are unreliable.", "The onsets share the error of HSE06's gap. In our three tests on gaps that end in an empty f level, HSE06 without spin–orbit coupling lay 0 to 1.1 eV above the measured optical gap.", "Coordinates of k are in the reciprocal axes of the conventional cell.", "The remaining notes are on the crystal's structure and ground state.", "The gap of a halide in r²SCAN+rVV10 is typically 25 to 35% too narrow, by our tests."], "caution": "Some of these results are doubtful; see the notes after them.", "values": {"refractive_index_at_long_wavelengths": 1.87, "electronic_permittivity": 3.48, "refractive_index_at_589_nm": 2.02, "refractive_index_at_589_nm_by_polarisation": {"at 15° from c": 1.99, "at 56° from a": 2.03, "along b": 2.05}, "birefringence_at_long_wavelengths": 0.044, "birefringence_at_589_nm": 0.061, "abbe_number": null, "onset_of_direct_absorption_at_1_per_μm_eV": 2.61, "onset_above_band_gap_eV": 0.05, "onset_of_direct_absorption_at_10_per_μm_eV": 2.82, "direct_absorption_at_589_nm_per_μm": 0, "efficiency_of_an_ideal_solar_cell_0.5_μm_thick_by_direct_absorption_percent": 10.3}, "structure": {"cell": {"a": 11.463, "b": 7.712, "c": 7.901, "beta": 130.17}, "sites": [["Li", "2a", 0, 0, 0], ["Li", "4b", 0.1183, 0.2256, 0.5731], ["Ce", "2a", 0.6008, 0, -0.0008], ["Cl", "2a", 0.3002, 0, 0.8067], ["Cl", "2a", 0.7222, 0, 0.7632], ["Cl", "2a", 0.9014, 0, 0.3081], ["Cl", "4b", 0.0055, 0.2162, 0.7572], ["Cl", "4b", 0.1212, 0.2574, 0.2633]], "relaxed_in": "r²SCAN+rVV10", "starting_structure": "a calculated one from the Alexandria database"}, "ground_state": {"method": "r²SCAN+rVV10", "program": "dft", "energy_above_hull_meV_per_atom": 58, "magnetic_order": "none"}, "notes_on_the_results": {"notes": ["Every transition is moved up by 1.16 eV, which makes the least direct gap 2.57 eV, as in HSE06. That is also its band gap, to within 0.02 eV.", "The transition across r²SCAN+rVV10's least direct gap, at the zone-boundary point k = (0, 0, 0.5), is weak: its Kane energy 2|p|²/m is 0.01 eV, as a mean over polarisations. No transition at that point up to 3.0 eV higher has a mean Kane energy of 1 eV.", "The polarisations' onsets lie close together: their spread, from where one reaches 1 per μm to where all do, is 0.07 eV.", "Up to 10 eV, the mean ε₂, smoothed by 0.1 eV, has peaks of 3.8 at 3.1 eV and 1.2 at 7.1 eV.", "The mean index rises by 0.2683 from 656 to 486 nm, for an Abbe number of 3.8, which doesn't count, since the crystal absorbs at or near those wavelengths.", "Sunlight (AM1.5G) offers 5.5 mA/cm² above the band gap of 2.56 eV, of which a film 500 nm thick on a mirror, with no reflection at its front, absorbs 5.0. With only the radiative loss of a perfect absorber with that gap, a film's efficiency would be 10.3%.", "Spin–orbit coupling, which is left out, narrows the least direct gap by 0.14 eV, and may move the onsets by as much."]}, "run_times": {"this_property": ["HSE06 single point with band energies (11 atoms, 60 k-points, bands at 4 k-points): 2.6 min on 16 vCPUs (Intel Xeon).", "r²SCAN+rVV10 single point with independent-particle optics (11 atoms, 4×4×4 k-mesh, 97 bands, k·p interpolation between the k-points): 88 s on 4 vCPUs (Intel Xeon).", "r²SCAN+rVV10 single point with independent-particle optics (11 atoms, 4×4×4 k-mesh, 1 k-point for the optics, 29 empty bands): 1.9 min on 4 vCPUs (Intel Xeon).", "Together these used 56 vCPU-minutes."]}}